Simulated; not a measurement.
{"formula": "CoRuO4", "space_group": "P2_1/c", "property": "band gap and magnetic moments under pressure", "method": {"name": "r²SCAN+U (U = 2.3 eV on Co), from cells of slightly less and more volume with the shape and atoms relaxed, at 0 K", "program": "dft", "known_error": "In our tests of r²SCAN on nine mostly stiff crystals without moments, the gap's dE/d ln V was on average 1.0 eV from the measured one and its dE/dP 7 meV per GPa, though a soft crystal's error per GPa can be many times that, and those tests say nothing of a magnet's slopes."}, "notes": ["The remaining notes are on the crystal's structure and ground state.", "r²SCAN+U can choose the wrong magnetic order, or give one to a crystal that really has none."], "caution": "The crystal's structure or ground state is in some doubt; see the notes after the results.", "values": {"gap_slope_with_pressure_meV_per_GPa": -10.3, "gap_slope_with_log_volume_eV": 2.18, "least_direct_gap_slope_with_log_volume_eV": 1.41, "log_moment_slope_with_log_volume": 0.57, "hydrostatic_bulk_modulus_GPa": 211}, "structure": {"cell": {"a": 5.414, "b": 4.484, "c": 5.472, "beta": 112.1}, "sites": [["Co", "2a", 0, 0, 0], ["Ru", "2d", 0.5, 0, 0.5], ["O", "4e", 0.1641, 0.202, 0.3649], ["O", "4e", 0.3489, 0.71, 0.6665]], "relaxed_in": "r²SCAN+U (U = 2.3 eV on Co)", "starting_structure": "a calculated one from the Alexandria database"}, "ground_state": {"method": "r²SCAN+U", "program": "dft", "energy_above_hull_meV_per_atom": 38, "band_gap_eV": 0.36, "magnetic_order": "antiferromagnetic", "kind_of_order_is_decided_in_this_method": false}, "notes_on_the_results": {"notes": ["With 1% less and more volume (steps of 0.01 in ln V), and the shape and atoms relaxed, in the same magnetic order, the pressure changes by +2.15 and −2.07 GPa, which is a bulk modulus of 211 GPa. Each 1% of volume changes a by 0.26%, b by 0.50% and c by 0.24%, and the angles too.", "The r²SCAN+U gap changes by −22 meV when squeezed and by +22 meV when stretched, so dE/d ln V is 2.18 eV and dE/dP is −10.3 meV per GPa.", "The least direct gap changes by −14 meV when squeezed and by +14 meV when stretched, so its dE/d ln V is 1.41 eV and its dE/dP is −6.7 meV per GPa.", "The integral of the spin density's size, which is 0.87 μB per atom, changes by −0.58% when squeezed and by +0.56% when stretched, so d ln m/d ln V is 0.57.", "The remaining notes are on the crystal's structure and ground state.", "Another structure of this formula, one from our own calculations in space group Cmmm, lies 8 meV per atom below the crystal.", "In its magnetic order, a distortion shifts atoms by up to 0.04 Å, which is averaged out in the structure that is given.", "The crystal has moments on Ru, which has no U, and in our tests on such compounds the gap in r²SCAN+U was typically a third of HSE06's.", "The ground state leaves out spin–orbit coupling, which is strong on Ru, and can change or remove the moments, and with them the order and any gap."]}, "run_times": {"this_property": ["r²SCAN+U relaxation in a fixed cell, 9 runs (24 atoms, 168 k-points, spin-polarised): from 49 s (2 steps) to 3.4 min (7 steps) on 16 vCPUs, summing to 16 min.", "r²SCAN+U single point with band energies, 3 runs (24 atoms, 168 k-points, spin-polarised): from 48 s to 1.7 min (both of those: bands at 92 k-points) on 16 vCPUs, summing to 3.6 min.", "Together these used 5.3 vCPU-hours."]}}